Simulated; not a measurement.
{"formula": "SrMn2As2", "space_group": "P-3m1", "property": "relaxed structure and ground state", "method": {"name": "r²SCAN+rVV10", "program": "dft", "in_general": "The crystal is relaxed with density functional theory in a plane-wave PAW code, using r²SCAN+rVV10, with spin. That is r²SCAN, a meta-GGA functional, with the nonlocal rVV10 term for dispersion forces. DFT starts from a learned potential's guess (PET-MAD or PET-OMat) where that lies near the starting structure, and from the starting structure too where the guess goes far. A few collinear magnetic orders are tried wherever a moment survives, and the relaxation keeps the starting symmetry unless such an order lowers it. All this is at 0 K, for perfectly ordered crystals, without zero-point energy, spin–orbit coupling or a Hubbard U."}, "structure": {"cell": {"a": 4.271, "c": 7.24}, "sites": [["Sr", "1a", 0, 0, 0], ["Mn", "2d", "1/3", "2/3", 0.3832], ["As", "2d", "1/3", "2/3", 0.7296]], "relaxed_in": "r²SCAN+rVV10", "starting_structure": "a calculated one from the Materials Project", "before_relaxation": {"space_group": "P-3m1", "cell": {"a": 4.076, "c": 7.351}, "sites": [["Sr", "1a", 0, 0, 0], ["Mn", "2d", "1/3", "2/3", 0.3877], ["As", "2d", "1/3", "2/3", 0.718]]}}, "values": {"volume_Å3_per_atom": 22.88, "density_g_per_cm3": 5.04, "formation_energy_eV_per_atom": -0.922, "cohesive_energy_eV_per_atom": 3.92, "band_gap_eV": 0.35, "least_direct_gap_eV": 1.32, "magnetic_order": "antiferromagnetic", "net_spin_moment_μB_per_formula_unit": 0.0, "largest_atomic_spin_moment_μB": 4.05}, "notes_on_the_results": {"notes": ["Relaxed SrMn₂As₂: space group P-3m1, 5 atoms in the primitive cell, 22.88 Å³ per atom, 5.04 g/cm³", "Neighbours: Sr has 6 As at 3.15 Å [SrAs₆ octahedron, angles 85 to 95°]. Mn has 4 As (1 at 2.51 and 3 at 2.60 Å) and 3 Mn at 2.99 Å [MnAs₄ tetrahedron]. As has 4 Mn (1 at 2.51 and 3 at 2.60 Å) and 3 Sr at 3.15 Å. The shortest Sr–Mn distance is 3.71 Å.", "Formation energy: −0.922 eV per atom, from fcc Sr (space group Fm-3m, ferromagnetic in r²SCAN+rVV10, unlike the real metal; the moments lower it by about 8 meV per atom), antiferromagnetic δ-Mn (space group Im-3m, lower in r²SCAN+rVV10 than its usual form) and grey As (space group R-3m).", "Magnetism: antiferromagnetic, with no net moment. Spins are opposed in all of the Mn–Mn pairs at 2.99 Å and in none at 4.27 Å. The spins form alternating (001) layers, 1.7 to 5.5 Å apart. The moments within atomic spheres, whose radii are about 0.4 of each atom's shortest bond and so grow with it, are Mn ±4.05 μB.", "This is the lowest state found from ten collinear starts. On the structure relaxed from parallel spins, rougher runs with fewer k-points give the states these energies in meV per Mn, by the share of Mn–Mn pairs that are opposed: this order (all at 3.12 Å, all at 5.34 Å and all at 6.00 Å), −272; 2/3 at 3.12 Å, 1/3 at 5.34 Å and 1/3 at 6.00 Å, −263; 2/3 at 3.12 Å, 1/3 at 5.34 Å and 2/3 at 6.00 Å, −261; all at 3.12 Å, all at 5.34 Å and none at 6.00 Å, −261; parallel, 0. With each relaxed and with the full k-points, this state lies 317 meV per Mn below parallel spins. The list leaves out further states, from −258 up. In the list, the state at 0 is a metal.", "Band gap (r²SCAN+rVV10): 0.35 eV, indirect, from Γ to M. The least direct gap is 1.32 eV, at a point near k = (0.1, 0, 0). Here k is in the reciprocal axes of the conventional cell."]}, "run_times": {"this_calculation": ["The learned potential PET-OMat, first guess at the structure, which DFT may not use (5 atoms): 8 s on 4 vCPUs (Intel Xeon).", "r²SCAN+rVV10 single point, 6 runs (5 atoms, spin-polarised): from 5 s (320 k-points, light settings) to 11 s (8×8×8 k-mesh, light settings) on 4 vCPUs (AMD EPYC), summing to 52 s.", "r²SCAN+rVV10 single point, 9 runs (spin-polarised): from 4 s (10 atoms, 192 k-points, light settings) to 16 s (20 atoms, 80 k-points, light settings) on 16 vCPUs, summing to 85 s.", "r²SCAN+rVV10 relaxation, 3 runs (5 atoms, spin-polarised): from 6 s (405 k-points, 6 steps) to 7 s (375 k-points, 3 steps) on 16 vCPUs, summing to 19 s.", "r²SCAN+rVV10 single point with band energies (5 atoms, 375 k-points, bands at 174 k-points, spin-polarised): 10 s on 16 vCPUs (AMD EPYC).", "r²SCAN+rVV10 single point with band energies, 2 runs (5 atoms, 375 k-points, spin-polarised): 10 s (bands at 15 k-points) and 13 s (bands at 41 k-points) on 4 vCPUs (AMD EPYC).", "Together these used 36 vCPU-minutes."]}}